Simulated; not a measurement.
{"formula": "S", "space_group": "P3_221", "property": "lattice thermal conductivity", "of": {"temperature_K": 300}, "method": {"name": "the phonons' Boltzmann equation with three-phonon, four-phonon and isotope scattering, and wave-like tunnelling between branches, on forces from r²SCAN+rVV10", "program": "The DFT code, phono3py 4.13 and FourPhonon 1.3, with our own scripts for the force constants", "known_error": "In our tests near 300 K, some in PBEsol, crystals that were too anharmonic for this method or had imaginary modes came out at 0.3 to 4 times the measured value."}, "notes": ["Wavevectors q are in the reciprocal axes of the conventional cell.", "The remaining notes are on the crystal's structure and ground state.", "Another structure of this formula, a measured one (COD 9011362) in space group Fddd, made of separate S₈ molecules, lies 22 meV per atom below the crystal.", "The gap in r²SCAN+rVV10 is typically 20 to 30% too narrow, by our tests."], "caution": "Some of these results are doubtful; see the notes after them.", "values": {"conductivity_W_per_m_K": null}, "structure": {"cell": {"a": 7.526, "c": 4.368}, "sites": [["S", "3a", 0.1132, 0, "2/3"], ["S", "6c", 0.234, 0.6888, 0.0953]], "relaxed_in": "r²SCAN+rVV10", "starting_structure": "a calculated one from the Materials Project"}, "ground_state": {"method": "r²SCAN+rVV10", "program": "dft", "energy_above_hull_meV_per_atom": 22, "magnetic_order": "none"}, "notes_on_the_results": {"notes": ["The conductivity isn't settled, since at 300 K the calculated widths of its phonons are on average 23.5% of their frequencies, counting none as over 100%, and we trust this perturbation theory only up to 8%. Without four-phonon scattering, whose calculated rates are unsure once they are so high, the mean width would be 8.4%. The fitted force constants give no imaginary phonon.", "Much of the heat would pass by tunnelling between modes, which this method overestimates in a crystal of weakly bound layers, chains or molecules. The solution itself came to 1.57 W/(m K), as a mean over directions. That and the figures below may be far off, and count as no values. In our tests, crystals that were too anharmonic mostly came out at 0.4 to 0.9 times their measured conductivities, but CuI at 4 times. The force constants were fitted to the forces in 158 randomly displaced supercells.", "By direction, the solution came to 0.29 W/(m K) in the plane of a and b, and 4.14 along c. The lowest isn't settled, since much of it is tunnelling between modes, which this method overestimates across weakly bound layers or chains.", "The heat capacity is 1.52 MJ/(m³ K). In displacements as large as classical thermal motion's, the cubic forces are 18% of the harmonic ones. The strongest bonds set that figure, which says little of a loosely held atom. Over all the modes, most of which carry little heat, the phonons' widths are on average 23.5% of their frequencies, and would be 8.4% without four-phonon scattering. Four-phonon collisions make 37% of the scattering of those that carry the heat.", "Half of the heat is carried by phonons below 190 cm⁻¹, and nine tenths below 237, in a spectrum that reaches 498 and whose widest gap runs from 263 to 345. Half is carried by free paths of over 3.1 nm, in modes that hold 7.0% of the heat capacity. Half is carried by phonons that are faster than 3.0 km/s, and half by those that live longer than 0.83 ps. These medians follow whichever modes still carry the heat, so more scattering can raise them.", "By frequency, 67% of the heat is carried below 200 cm⁻¹, and from there, in steps of 50 cm⁻¹, the shares are 26, 2, 0 and 3%, with 2% above 400. By branch, counted from the lowest at each wavevector, the first 6 carry 2, 1, 1, 1, 2 and 1%, and the other 21 together 93%.", "These are the 8 modes with the largest shares of the heat on this mesh of 1,053 wavevectors, each with its number of equivalent wavevectors, its frequency, speed and lifetime, and their joint share: branch 15 at q = (2/9, 2/9, 5/13), ×12, 199 cm⁻¹, 3.9 km/s, 2.2 ps, 0.7%; branch 15 at q = (1/3, 1/9, 5/13), ×12, 199 cm⁻¹, 3.9 km/s, 2.1 ps, 0.7%; branch 15 at q = (1/3, 2/9, 5/13), ×12, 199 cm⁻¹, 3.9 km/s, 2.1 ps, 0.7%; branch 15 at q = (2/9, 1/9, 5/13), ×12, 199 cm⁻¹, 3.9 km/s, 2.1 ps, 0.7%; branch 15 at q = (1/9, 2/9, 5/13), ×12, 199 cm⁻¹, 3.9 km/s, 2.1 ps, 0.7%; branch 15 at q = (2/9, 1/3, 5/13), ×12, 199 cm⁻¹, 3.9 km/s, 2.1 ps, 0.7%; branch 15 at q = (1/9, 1/9, 5/13), ×12, 199 cm⁻¹, 3.9 km/s, 2.1 ps, 0.7%; branch 15 at q = (1/9, 1/3, 5/13), ×12, 199 cm⁻¹, 3.9 km/s, 2.0 ps, 0.7%. The modes nearest Γ also stand for the longer waves that the mesh misses, so their shares, and those of the lowest frequencies, depend on the mesh. The four-phonon rates are sampled at random, so the lifetime and share of a mode that is scattered mostly that way can be far off.", "It would be 166% higher without four-phonon scattering, 2% higher with one isotope of each element, and 5% lower by relaxation times, which treat every collision as resisting the flow. The rise without four-phonon scattering is more than those collisions' share suggests, partly since it rests on modes with little other scattering, which are sampled coarsely. Tunnelling between modes gives 28% of it, or 0.45 W/(m K), which is left out of the shares of the heat above. In grains of 100 nm, whose walls scatter every phonon, it is 1.53 W/(m K), or 97% as much. Of the heat in those grains, tunnelling aside, half is carried below 190 cm⁻¹ and nine tenths below 237, and the lowest three branches carry 3%. Tunnelling isn't calculated again for the mean values without four-phonon scattering, with one isotope of each element and in grains, but is held at 0.45 W/(m K).", "By the fitted force constants, the lowest optical mode at Γ is 18 cm⁻¹; and the lowest mode of the waves that double the cell, at M, is 2 cm⁻¹. Under 40 cm⁻¹ the fit can be off by tens of cm⁻¹, and can hide a weak instability.", "At 300 K its phonons are strongly damped. Heat then also shifts their frequencies, which is left out, and can change the value by a third or more.", "In its harmonic spectrum, by frozen waves, a mode at Γ or on the zone's boundary is too soft, beside the calculation's noise, to be sure of its frequency or that it's real."]}, "run_times": {"this_property": ["Drawing of randomly displaced supercells: 1 s on 4 vCPUs (AMD EPYC).", "r²SCAN+rVV10 single point, 156 runs: from 5 s (27 atoms, 12 k-points) to 14 s (45 atoms, 9 k-points) on 16 vCPUs, summing to 21 min.", "r²SCAN+rVV10 single point, 6 runs (27 atoms, 2×2×2 k-mesh): 10 to 11 s each on 4 vCPUs (AMD EPYC), summing to 65 s.", "phono3py and FourPhonon, phonon Boltzmann transport with three-phonon scattering and randomly sampled four-phonon processes, after a fit of force constants to given forces (9 atoms, 1,053 three-phonon q-points): 5.0 min on 16 vCPUs (Intel Xeon).", "Together these used 7.0 vCPU-hours."]}}